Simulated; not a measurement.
{"formula": "TbPO4", "space_group": "I4_1/amd", "property": "the optical frequencies, with the atoms that move in each", "method": {"name": "lattice dynamics at Γ, starting from the crystal as relaxed in PBE0", "program": "our DFT code", "run_in": "PBE0", "as_run": ["Our DFT code calculated the vibrations at Γ by perturbation theory in PBE0, for the relaxed crystal."], "in_general": "The harmonic frequencies at the zone centre of the primitive cell are calculated in the ground state's own method and magnetic order, for a metal or an insulator. They leave out the longitudinal shift, anharmonicity and the rest of the zone, so they can't show that a crystal is stable. Against 15 or more crystals' measurements, r²SCAN's and HSE06's highest frequency was typically 2 or 3% off, more if soft. Our DFT code gives the force constants, or VASP the forces on displaced atoms, from which our own scripts take them. The scripts impose the crystal's symmetry and the acoustic sum rule, and find the modes.", "caveats": ["Our PAW files hold the 4f electrons of Tb in the core, as those of a trivalent ion, so its 4f moments and levels are left out unless a method treats that shell by name."]}, "notes": ["Our DFT code calculated the vibrations at Γ by perturbation theory in PBE0, for the relaxed crystal."], "structure": {"origin_choice": 2, "cell": {"a": 6.941, "c": 6.033}, "sites": [["Tb", "4a", 0, 0.75, 0.125], ["P", "4b", 0, 0.25, 0.375], ["O", "16h", 0, 0.0765, 0.2162]], "relaxed_in": "PBE0", "starting_structure": "a measured one from the Crystallography Open Database"}, "values": {"lowest_optical_vibration_at_Γ_in_cm⁻¹": 124, "highest_vibration_at_Γ_without_the_longitudinal_shift_in_cm⁻¹": 1071}, "notes_on_the_results": {"notes": ["Optical vibrations at Γ in cm⁻¹, each with the element that has the largest share of its kinetic energy: 124 (100% O), 133 (×2, 74% Tb), 143 (93% Tb), 186 (×2, 70% O), 194 (×2, 48% O), 228 (100% O), 270 (54% O), 288 (×2, 76% O), 298 (66% O), 330 (×2, 96% O), 332 (100% O), 417 (100% O), 488 (100% O), 522 (×2, 73% O), 557 (100% O), 579 (×2, 79% O), 630 (67% O), 653 (71% O), 994 (100% O), 1003 (×2, 58% O), 1007 (100% O), 1031 (×2, 58% O), 1071 (59% O), 1071 (54% O). In a polar crystal these are the transverse frequencies.", "Each element's frequency in cm⁻¹, if one of its atoms moved in every primitive cell, all in step, with the other atoms held, as a root mean square over sites and directions: Tb 155, P 745 and O 600. The root mean square of all the frequencies at Γ, with the three acoustic ones as zero, is 580 cm⁻¹."]}, "run_times": {"this_calculation": ["Our DFT code, PBE0 DFPT Γ-point phonons with their ground state (12 atoms, 4×4×4 k-mesh): 9.9 min on 16 vCPUs (AMD EPYC)."]}}